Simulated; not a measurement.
{"formula": "Na(N2H4)2(BH4)", "space_group": "Cc", "property": "spin–orbit splittings at the band edges", "method": {"name": "r²SCAN with spin–orbit coupling", "program": "dft", "known_error": "In our tests on 11 semiconductors with no atom heavier than tellurium, r²SCAN's split-off energies were typically 5% under the measured ones (in Carrier and Wei, arXiv:cond-mat/0403409), while its gaps are usually too narrow, and its spin splittings have had only one test against measurement (Sakano et al., arXiv:1205.3005)."}, "notes": ["The bands, and so the gap, were made self-consistent with spin–orbit coupling, with no atom moved.", "Coordinates of k are in the reciprocal axes of the conventional cell.", "The remaining notes are on the crystal's structure and ground state.", "The gap in r²SCAN is typically 20 to 30% too narrow, by our tests."], "structure": {"cell": {"a": 6.333, "b": 11.392, "c": 8.457, "beta": 101.6}, "sites": [["Na", "4a", 0, 0.077, 0.0011], ["B", "4a", 0.2232, 0.2515, 0.2496], ["N", "4a", 0.1973, 0.0924, 0.6558], ["N", "4a", 0.2127, 0.434, 0.668], ["N", "4a", 0.2918, 0.4086, 0.837], ["N", "4a", 0.2856, 0.0778, 0.8261], ["H", "4a", 0.0664, 0.2671, 0.14], ["H", "4a", 0.0751, 0.3874, 0.628], ["H", "4a", 0.0739, 0.1505, 0.6486], ["H", "4a", 0.1716, 0.373, 0.8855], ["H", "4a", 0.1712, 0.4797, 0.1619], ["H", "4a", 0.1683, 0.2473, 0.3803], ["H", "4a", 0.3085, 0.1323, 0.6023], ["H", "4a", 0.3119, 0.1597, 0.2255], ["H", "4a", 0.3362, 0.007, 0.3398], ["H", "4a", 0.3474, 0.3331, 0.2513], ["H", "4a", 0.405, 0.3448, 0.8411], ["H", "4a", 0.4192, 0.1293, 0.8564]], "relaxed_in": "r²SCAN", "starting_structure": "a calculated one from the Materials Cloud three-dimensional crystals database, as copied in the data set Massive Atomic Diversity"}, "values": {"r²SCAN_gap_without_the_coupling_eV": 5.69, "r²SCAN_gap_with_the_coupling_eV": 5.69, "valence_top_at": "near k = (0.48, 0.31, −0.35)", "conduction_bottom_at": "Γ", "valence_spin_splitting_meV": 0, "conduction_spin_splitting_meV": 0, "conduction_spin_splitting_coefficient_α_eV_Å": "under 0.05"}, "ground_state": {"method": "r²SCAN", "program": "dft", "energy_above_hull_meV_per_atom": 227, "magnetic_order": "none"}, "notes_on_the_results": {"notes": ["Without the coupling, neither edge is a threefold level that lies clear of the other bands, so no split-off energy is given.", "Spins at the valence edge: the band's two branches lie within 1 meV of each other. The edge lies 0.150 Å⁻¹ from the zone-boundary point k = (0.5, 0.5, −0.5), where time reversal makes them meet, and 1.2 meV higher than the band there. That is more than the splitting, so the edge has been moved by something else, and no linear coefficient describes it.", "Spins at the conduction edge: the band's two branches lie within 1 meV of each other. Near Γ they have no splitting that is linear in k, or one with a coefficient under 0.05 eV Å."]}, "run_times": {"this_property": ["r²SCAN+SOC single point with band energies (36 atoms, 30 k-points, with a search for the band edges over many further k-points): 55 s on 16 vCPUs (AMD EPYC)."]}}